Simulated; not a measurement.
{"formula": "MnNi5P", "space_group": "P4/mmm", "property": "magnetic ground state among collinear orders", "method": {"name": "r²SCAN", "program": "dft", "known_error": "On metals of V to Ni other than oxides and halides in our tests, it told rightly whether a magnet has a net moment or is an antiferromagnet in 82 of 96, made strong magnets' net moments 14% too large on average, and gave moments to 13 of 22 that have no magnetic order. Its competing phases and elements may have used any of our builds. Put on one zero, their energies agreed within 0.13 meV per atom in nine of ten, but about one magnetic run in fifty ended in another state."}, "notes": ["The moments are spins alone, and a site's is that within a sphere whose radius is about 0.4 of its atom's shortest bond.", "A label such as Ni1 counts that element's sites, in the structure's order.", "The polarisation is averaged over about 0.1 eV.", "Moments that are too large can reverse the polarisation's sign, as they do in iron.", "In our tests r²SCAN made most magnetic metals' net moments too large, a few by over half. A weak moment can be several times too large, and even a large one may not be real."], "caution": "Some of these results are doubtful; see the notes after them.", "values": {"magnetic_order": "ferromagnetic", "kind_of_order_is_decided_in_this_method": true, "net_moment_μB_per_formula_unit": 4.49, "magnetisation_T": 0.66, "site_moments_μB": {"Mn": 3.68, "Ni1": 0.41, "Ni2": 0.13}, "spin_polarisation_at_fermi_level_percent": 14, "list_of_orders": [{"order": "parallel spins", "energy_meV_per_magnetic_atom": 0}, {"order": "spins opposed in none of the Mn–Mn pairs at 3.57 Å and half at 6.25 Å", "energy_meV_per_magnetic_atom": 8.6}, {"order": "spins opposed in none of the Mn–Mn pairs at 3.57 Å and all at 6.25 Å", "energy_meV_per_magnetic_atom": 17.6}, {"order": "spins opposed in half of the Mn–Mn pairs at 3.57 Å and all at 6.25 Å", "energy_meV_per_magnetic_atom": 128}, {"order": "spins opposed in all of the Mn–Mn pairs at 3.57 Å and all at 6.25 Å", "energy_meV_per_magnetic_atom": 169}]}, "structure": {"cell": {"a": 3.566, "c": 6.249}, "sites": [["Mn", "1a", 0, 0, 0], ["Ni", "1c", 0.5, 0.5, 0], ["Ni", "4i", 0, 0.5, 0.2905], ["P", "1d", 0.5, 0.5, 0.5]], "relaxed_in": "r²SCAN", "starting_structure": "a calculated one from the Alexandria database"}, "ground_state": {"method": "r²SCAN", "program": "dft", "energy_above_hull_meV_per_atom": 18}, "notes_on_the_results": {"notes": ["By their coarse meshes of k-points, the list's energies can be several meV off.", "This is the lowest state found from eight collinear starts. The list's distances and energies, per Mn, are from rougher runs with fewer k-points, on the structure relaxed from parallel spins. With the two compared states relaxed and with the full k-points, the best other state of short period (spins opposed in none of the pairs at 3.57 Å and all at 6.25 Å) lies 14.4 meV per Mn higher. An order that turns over less often, as with two layers up and two down, or unevenly, as with one spin in four, lies closer to parallel spins, at +8.8 meV per Mn with the full k-points, but isn't counted as the best other state. The list leaves out further states, from +154 up."]}}